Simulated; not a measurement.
{"series": "Guests put into the same voids of amorphous W₃₆Si₁₄N₅₀, in which only the guest changes", "guest": "La", "host": "amorphous W₃₆Si₁₄N₅₀", "what": "One extra La atom, put in turn into each cell's roomiest void and the roomiest that lies 4.5 Å or more from that, and the lowest way that was found out of the place in which it comes to rest. That can be the site of a host atom, which it has pushed away. These are single hops, often uphill or with neighbours moving too, and not a path across the film.", "method": "Plane-wave PAW DFT in our DFT code, in neutral cells at the host's own lattice, with a Gaussian smearing of 0.1 eV and no vibrational terms. r²SCAN relaxed the atoms to about 0.025 eV/Å, and ran climbing-image elastic bands to 0.06, at the one k-point (¼, ¼, ¼) and without the program's default test that a top has only one unstable direction. Its energies are single points with a search for lower electronic states, on a shifted 2×2×2 mesh, with a smooth cutoff centred on 510 eV, and are extrapolated to no smearing. PBEsol and RPBE have the same structures, scaled to the host's volume in that functional, with no relaxation or search of their own, so a very low barrier can come out negative. They start from r²SCAN's state, or for a foreign guest from V to Ni afresh, with a moment on it.", "search": "The learned potential PET-MAD-S 1.6 let the guest fall, up to six times, to any lower state that it found within 2 Å or behind a barrier under 0.3 eV. It then pulled it in up to 16 directions until it rested in a well 2 Å or more away, and relaxed up to six of those paths. r²SCAN ran up to four of the lowest. From r²SCAN's start, another learned potential then made bands to up to 32 points around the guest, and r²SCAN ran up to three of the lowest. Where r²SCAN met a lower start, both searches proposed again from there, for up to six rounds in all. r²SCAN's lowest band from the last start that moves the guest 1.8 Å or more is given, with any that ends in a well preferred.", "definitions": "The solution energy is the cell's with the guest, less the host's and that of an atom of the guest's element. Where the host relaxed to a lower state once the guest was taken out, that state is the reference (host_settled_by_eV). The barrier is the path's top over its start, and the top over the element is the sum of those two. Any settling of the glass along the path counts in its top and end. An element's reference is its crystal, relaxed in each functional: double hexagonal close-packed La. A rate is (kT/h) exp(−barrier/kT), with that prefactor assumed, for a guest that is already at the start. It ignores the hop back, and so is no rate of diffusion. Neighbours lie within 0.45 Å of the sum of the two covalent radii. Charges and volumes are Bader's, and are null where the program warned of unstable basins at or beside the guest, and for Be, whose charges proved erratic. Moments are Hirshfeld's, and in a host that is otherwise no magnet a small one on the cell alone may be an artefact. atoms_near lists those within 3.6 Å of the guest, by their x, y and z from it in Å. band is at the one k-point, and gives each image's distance of the guest from its start in Å, and its energy in eV. Of the other bands, an unfinished one was usually stopped as too high, so its top is no saddle, and one to no well ends under 0.05 eV below its top. band's_warnings are the program's own codes. estimated_change_at_a_relaxed_volume_eV comes from the pressures and the bulk modulus, and isn't included in any value.", "lab_check": "This missed its check. It rests on three loose measurements of Cu's activation energy, with a mark of 25% on average. The last probably includes the energy of solution, and our mean top over the element is 58% under it. We found no value that we could use for amorphous Ta–N, Ta–Si–N, Ti–Si–N, W–N or a carbide. In 32 scored cases in metallic glasses the same barrier was on average 53% off, and too low in all. So these single hops' barriers and rates shouldn't be taken for those of long-range diffusion. No solution energy was checked.", "known_errors": "Sites differ, so in nitrides and carbides a case's mean solution energy has a standard error of about 0.24 eV (34% of its typical size), and its mean barrier one of 0.23 eV (18%). In other hosts those are 0.16 eV (26%) and 0.18 eV (16%). A missed path leaves a barrier too high, and a missed site leaves a solution energy too high and usually its barrier too low. A settling of the glass that no run exposed counts as binding, and leaves a solution energy too low. The later rounds of the search lowered the first round's top by over 0.1 eV in 161 of 791 voids. In 5% of hops the motion across the top is chiefly the host's, so the barrier of the guest's own step may differ. In 15 cases, a search twice as hard from another seed moved 90 solution energies by a mean of 0.24 eV (31% of their mean size): 22 down and 14 up by over 0.1 eV, and at worst by 2.0. It moved 88 barriers by a mean of 0.29 eV (22% of their mean size): 22 down and 24 up by over 0.1 eV, and at worst by 2.5. It moved those 15 cases' mean barriers by a mean of 0.16 eV (12% of their mean size). Going from the one k-point to the mesh moved 1309 barriers of voids and vacancies by a mean of 0.05 eV (5% of their mean size), and a 3×3×3 mesh then moved 16 voids' barriers by a mean of 0.02 eV (1% of their mean size). VASP's r²SCAN, on the same structures, differed from 23 barriers by a mean of 0.005 eV (0.5% of their mean size). The test of a top's order left 13 voids' barriers unchanged, 12 of them in metallic glasses. Three more, in trial cells of nitrides, gave no comparison, as the repeat found a lower start. No larger cell was tried.", "the_host": {"cells": "3 periodic cells with no surface, chosen from four or five for a low energy and no strong Bragg peak, though so small a cell can be partly ordered or demixed. Learned potentials quenched them from the melt (NEP89, under 1 GPa, at about 100 K/ps; PET-MAD-S 1.6 at about 200 K/ps), with springs to keep hot anions from pairing. The learned PET-MAD-S 1.6 annealed each briefly and kept whichever of 410 or more local disturbances, swaps of unlike atoms among them, lowered it, and r²SCAN relaxed it to about zero stress. Such a glass can still settle further, and a deposited film can be more porous, less pure or crystalline.", "atoms_in_a_cell": {"N": 56, "Si": 16, "W": 40}, "in_r²SCAN_without_spin": {"density_g_cm3": 10.64, "one_cell's_rough_bulk_modulus_GPa": 210, "states_at_the_Fermi_level_per_eV_and_atom": 0.23}}, "over_the_voids": {"solution_energy_eV": {"count": 6, "mean": {"r²SCAN": -2.8, "PBEsol": -2.88, "RPBE": -2.17}, "r²SCAN's_range": [-4.66, -1.08], "r²SCAN's_standard_error": 0.53, "methods'_agreement_beyond_0.05_eV": {"on_each_member's_sign": {"agree": 6, "disagree": 0}, "on_each_pair's_order": {"agree": 14, "disagree": 0, "too_close_to_tell": 1}}}, "barrier_eV": {"count": 6, "mean": {"r²SCAN": 2.76, "PBEsol": 2.48, "RPBE": 2.47}, "r²SCAN's_range": [0.56, 4.6], "r²SCAN's_standard_error": 0.7, "methods'_agreement_beyond_0.05_eV": {"on_each_member's_sign": {"agree": 6, "disagree": 0}, "on_each_pair's_order": {"agree": 13, "disagree": 1, "too_close_to_tell": 1}}}, "top_over_the_element_eV": {"count": 6, "mean": {"r²SCAN": -0.04, "PBEsol": -0.4, "RPBE": 0.3}, "r²SCAN's_range": [-3.23, 2.75], "r²SCAN's_standard_error": 0.88, "methods'_agreement_beyond_0.05_eV": {"on_each_member's_sign": {"agree": 5, "disagree": 1}, "on_each_pair's_order": {"agree": 15, "disagree": 0}}}}, "voids": [{"cell": 1, "solution_energy_eV": {"r²SCAN": -4.01, "PBEsol": -3.71, "RPBE": -3.14}, "barrier_eV": {"r²SCAN": 0.78, "PBEsol": 0.83, "RPBE": 0.8}, "top_over_the_element_eV": {"r²SCAN": -3.23, "PBEsol": -2.88, "RPBE": -2.34}, "end_over_start_eV": {"r²SCAN": 0.47, "PBEsol": 0.54, "RPBE": 0.55}, "log10_of_the_hop's_rate_per_s": {"100 °C": {"r²SCAN": 2.4, "PBEsol": 1.6, "RPBE": 2.1, "spread": 0.8}, "400 °C": {"r²SCAN": 7.3, "PBEsol": 6.9, "RPBE": 7.1, "spread": 0.4}}, "in_r²SCAN": {"start's_distance_from_the_void_Å": 2.5, "at_the_start": {"neighbours": {"N": {"count": 6, "shortest_Å": 2.38, "mean_Å": 2.57}, "Si": {"count": 2, "shortest_Å": 3.41, "mean_Å": 3.47}, "W": {"count": 8, "shortest_Å": 3.33, "mean_Å": 3.62}}, "charge_e": 2.0, "volume_Å³": 20.5, "moment_μB": 0.0, "cell's_moment_μB": 0.5}, "host_atoms_displaced_over_1_Å_at_the_start": {}, "rise_in_the_cell's_pressure_on_insertion_GPa": 1.51, "estimated_change_at_a_relaxed_volume_eV": {"solution_energy": -0.04, "barrier": 0.02}, "at_the_top": {"neighbours": {"N": {"count": 4, "shortest_Å": 2.3, "mean_Å": 2.48}, "Si": {"count": 2, "shortest_Å": 3.33, "mean_Å": 3.37}, "W": {"count": 7, "shortest_Å": 3.44, "mean_Å": 3.76}}, "charge_e": 2.05, "volume_Å³": 21.5, "moment_μB": 0.0, "cell's_moment_μB": 0.8}, "moving_most_across_the_top": "the guest", "at_the_end": {"neighbours": {"N": {"count": 6, "shortest_Å": 2.3, "mean_Å": 2.68}, "Si": {"count": 3, "shortest_Å": 3.2, "mean_Å": 3.42}, "W": {"count": 7, "shortest_Å": 3.43, "mean_Å": 3.65}}, "charge_e": 2.02, "volume_Å³": 20.8, "moment_μB": 0.0, "cell's_moment_μB": 0.8}, "jump_Å": 1.84, "neighbours_left_behind": 9, "other_atoms_that_moved_over_1_Å": [], "band": [[0.0, 0.0], [0.3, 0.16], [0.7, 0.6], [1.0, 0.79], [1.3, 0.69], [1.6, 0.54], [1.8, 0.49]], "moved_with_spin": false, "rise_in_the_cell's_pressure_from_start_to_top_GPa": -0.31}}, {"cell": 1, "solution_energy_eV": {"r²SCAN": -1.08, "PBEsol": -1.25, "RPBE": -0.8}, "barrier_eV": {"r²SCAN": 3.82, "PBEsol": 3.28, "RPBE": 3.52}, "top_over_the_element_eV": {"r²SCAN": 2.75, "PBEsol": 2.03, "RPBE": 2.71}, "end_over_start_eV": {"r²SCAN": 0.93, "PBEsol": 0.54, "RPBE": 0.71}, "log10_of_the_hop's_rate_per_s": {"100 °C": {"r²SCAN": -38.7, "PBEsol": -31.5, "RPBE": -34.6, "spread": 7.2}, "400 °C": {"r²SCAN": -15.5, "PBEsol": -11.4, "RPBE": -13.2, "spread": 4.1}}, "in_r²SCAN": {"start's_distance_from_the_void_Å": 1.3, "at_the_start": {"neighbours": {"N": {"count": 7, "shortest_Å": 2.29, "mean_Å": 2.59}, "Si": {"count": 4, "shortest_Å": 3.05, "mean_Å": 3.17}, "W": {"count": 6, "shortest_Å": 3.24, "mean_Å": 3.54}}, "charge_e": 1.88, "volume_Å³": 18.0, "moment_μB": 0.0}, "host_atoms_displaced_over_1_Å_at_the_start": {"N": 2, "W": 1}, "rise_in_the_cell's_pressure_on_insertion_GPa": 2.67, "estimated_change_at_a_relaxed_volume_eV": {"solution_energy": -0.14, "barrier": -0.11}, "at_the_top": {"neighbours": {"N": {"count": 6, "shortest_Å": 2.36, "mean_Å": 2.54}, "Si": {"count": 2, "shortest_Å": 3.0, "mean_Å": 3.26}, "W": {"count": 10, "shortest_Å": 3.12, "mean_Å": 3.56}}, "charge_e": 1.9, "volume_Å³": 18.7, "moment_μB": 0.0, "atoms_near": "N 1.61 0.61 -1.61; N 0.46 -2.36 0.33; N 0.97 1.18 1.95; N -1.20 0.16 -2.19; N -2.22 -1.49 -0.01; N 0.54 -1.93 -1.94; Si -2.58 -0.55 -1.44; W 0.48 -0.52 3.04; N -0.63 -2.02 2.51; W 0.64 -0.41 -3.27; W -2.27 -0.78 2.38; N -0.44 2.85 -1.85; W 2.05 -2.64 -0.82; W -1.02 1.95 2.70; W 1.81 2.57 -1.57; Si -1.09 1.71 -2.87"}, "moving_most_across_the_top": "N, 3.8 Å from the guest", "at_the_end": {"neighbours": {"N": {"count": 8, "shortest_Å": 2.33, "mean_Å": 2.64}, "Si": {"count": 1, "shortest_Å": 3.18, "mean_Å": 3.18}, "W": {"count": 11, "shortest_Å": 3.04, "mean_Å": 3.53}}, "charge_e": 1.91, "volume_Å³": 18.0, "moment_μB": 0.0}, "jump_Å": 2.7, "neighbours_left_behind": 8, "other_atoms_that_moved_over_1_Å": ["N 3.5", "W 2.5", "N 1.9", "N 1.5", "N 1.4"], "band": [[0.0, 0.0], [0.5, 0.57], [0.8, 1.32], [0.9, 2.77], [1.0, 2.69], [1.1, 2.36], [1.4, 2.95], [2.1, 3.85], [2.5, 3.14], [2.6, 1.76], [2.7, 0.89]], "proposed_paths_that_gave_no_band": 1, "moved_with_spin": false, "rise_in_the_cell's_pressure_from_start_to_top_GPa": 0.87}}, {"cell": 2, "solution_energy_eV": {"r²SCAN": -2.16, "PBEsol": -2.23, "RPBE": -1.39}, "barrier_eV": {"r²SCAN": 0.56, "PBEsol": 0.37, "RPBE": 0.27}, "top_over_the_element_eV": {"r²SCAN": -1.6, "PBEsol": -1.85, "RPBE": -1.12}, "end_over_start_eV": {"r²SCAN": -0.48, "PBEsol": -0.67, "RPBE": -0.61}, "log10_of_the_hop's_rate_per_s": {"100 °C": {"r²SCAN": 5.4, "PBEsol": 7.8, "RPBE": 9.3, "spread": 3.9}, "400 °C": {"r²SCAN": 9.0, "PBEsol": 10.3, "RPBE": 11.1, "spread": 2.1}}, "host_settled_by_eV": {"r²SCAN": 0.25}, "in_r²SCAN": {"start's_distance_from_the_void_Å": 0.6, "at_the_start": {"neighbours": {"N": {"count": 9, "shortest_Å": 2.3, "mean_Å": 2.81}, "Si": {"count": 4, "shortest_Å": 3.03, "mean_Å": 3.26}, "W": {"count": 7, "shortest_Å": 3.13, "mean_Å": 3.46}}, "charge_e": null, "moment_μB": 0.0}, "host_atoms_displaced_over_1_Å_at_the_start": {}, "rise_in_the_cell's_pressure_on_insertion_GPa": 0.91, "estimated_change_at_a_relaxed_volume_eV": {"solution_energy": -0.05, "barrier": -0.09}, "at_the_top": {"neighbours": {"N": {"count": 5, "shortest_Å": 2.27, "mean_Å": 2.47}, "Si": {"count": 3, "shortest_Å": 2.92, "mean_Å": 3.17}, "W": {"count": 7, "shortest_Å": 2.97, "mean_Å": 3.36}}, "charge_e": null, "moment_μB": 0.0}, "moving_most_across_the_top": "the guest", "at_the_end": {"neighbours": {"N": {"count": 6, "shortest_Å": 2.41, "mean_Å": 2.6}, "Si": {"count": 4, "shortest_Å": 3.02, "mean_Å": 3.27}, "W": {"count": 9, "shortest_Å": 3.04, "mean_Å": 3.52}}, "charge_e": 1.75, "volume_Å³": 18.8, "moment_μB": 0.0}, "jump_Å": 1.95, "neighbours_left_behind": 7, "other_atoms_that_moved_over_1_Å": ["Si 1.1"], "band": [[0.0, 0.0], [0.2, 0.1], [0.5, 0.06], [0.2, 0.25], [1.0, 0.5], [1.6, 0.31], [1.8, -0.46], [1.9, -0.63]], "other_bands'_tops_eV": ["1.99 (unfinished)"], "moved_with_spin": false, "rise_in_the_cell's_pressure_from_start_to_top_GPa": 0.93}}, {"cell": 2, "doubts": ["Some of these results are doubtful; see the notes after them."], "solution_energy_eV": {"r²SCAN": -2.32, "PBEsol": -2.79, "RPBE": -1.92}, "end_over_start_eV": {"r²SCAN": 2.9, "PBEsol": 2.94, "RPBE": 3.08}, "log10_of_the_hop's_rate_per_s": {"100 °C": {"r²SCAN": -41.3, "PBEsol": -44.8, "RPBE": -43.4, "spread": 3.5}, "400 °C": {"r²SCAN": -16.9, "PBEsol": -18.8, "RPBE": -18.1, "spread": 1.9}}, "host_settled_by_eV": {"r²SCAN": 0.62}, "in_r²SCAN": {"start's_distance_from_the_void_Å": 1.3, "at_the_start": {"neighbours": {"N": {"count": 5, "shortest_Å": 2.42, "mean_Å": 2.5}, "Si": {"count": 2, "shortest_Å": 2.92, "mean_Å": 3.25}, "W": {"count": 11, "shortest_Å": 3.03, "mean_Å": 3.48}}, "charge_e": null, "moment_μB": 0.0}, "host_atoms_displaced_over_1_Å_at_the_start": {"N": 2, "W": 1}, "rise_in_the_cell's_pressure_on_insertion_GPa": 1.48, "estimated_change_at_a_relaxed_volume_eV": {"solution_energy": -0.27, "barrier": 0.14}, "at_the_top": {"neighbours": {"N": {"count": 6, "shortest_Å": 2.23, "mean_Å": 2.7}, "Si": {"count": 4, "shortest_Å": 2.77, "mean_Å": 3.25}, "W": {"count": 7, "shortest_Å": 3.07, "mean_Å": 3.53}}, "charge_e": null, "moment_μB": 0.0, "cell's_moment_μB": 0.8, "atoms_near": "N 1.15 -1.66 -0.94; N 1.38 0.81 -1.92; N 0.94 1.38 1.91; Si -2.58 0.94 0.38; N 2.87 0.01 0.18; N 0.43 2.86 -0.54; W 2.30 2.01 0.28; N -1.31 -0.46 2.76; Si 0.55 2.27 -2.15; N -1.98 2.00 1.63; W 0.56 -0.58 3.24; W 1.47 -0.92 -2.88; N -0.58 -0.56 -3.28; Si -0.41 2.46 2.41; N -1.04 2.02 -2.65; W 2.82 -2.18 0.23; W 2.85 0.28 2.14; Si 1.04 -2.70 2.14"}, "moving_most_across_the_top": "W, 3.1 Å from the guest", "at_the_end": {"neighbours": {"N": {"count": 5, "shortest_Å": 2.27, "mean_Å": 2.55}, "Si": {"count": 4, "shortest_Å": 2.81, "mean_Å": 3.18}, "W": {"count": 6, "shortest_Å": 3.24, "mean_Å": 3.5}}, "charge_e": null, "moment_μB": 0.0}, "jump_Å": 2.28, "neighbours_left_behind": 12, "other_atoms_that_moved_over_1_Å": ["W 2.6", "Si 1.4"], "band": [[0.0, 0.0], [0.1, 0.31], [0.2, 0.95], [0.3, 1.62], [0.4, 1.73], [0.5, 2.31], [0.8, 3.08], [1.6, 3.66], [2.0, 3.94], [2.2, 3.24], [2.3, 2.83]], "other_bands'_tops_eV": ["1.29 (to no well)"], "proposed_paths_that_gave_no_band": 2, "moved_with_spin": false, "rise_in_the_cell's_pressure_from_start_to_top_GPa": -0.74}, "notes_on_the_results": {"doubts": ["The host settled by 0.6 eV around this guest, so its cell is no longer quite the one that other guests met."]}}, {"cell": 3, "solution_energy_eV": {"r²SCAN": -4.66, "PBEsol": -4.51, "RPBE": -3.71}, "barrier_eV": {"r²SCAN": 4.6, "PBEsol": 3.59, "RPBE": 3.54}, "top_over_the_element_eV": {"r²SCAN": -0.06, "PBEsol": -0.91, "RPBE": -0.17}, "end_over_start_eV": {"r²SCAN": 3.59, "PBEsol": 2.67, "RPBE": 2.66}, "log10_of_the_hop's_rate_per_s": {"100 °C": {"r²SCAN": -49.2, "PBEsol": -35.6, "RPBE": -34.9, "spread": 14.3}, "400 °C": {"r²SCAN": -21.3, "PBEsol": -13.8, "RPBE": -13.3, "spread": 8.0}}, "host_settled_by_eV": {"r²SCAN": 0.08}, "in_r²SCAN": {"start's_distance_from_the_void_Å": 0.4, "at_the_start": {"neighbours": {"N": {"count": 9, "shortest_Å": 2.42, "mean_Å": 2.74}, "Si": {"count": 1, "shortest_Å": 2.98, "mean_Å": 2.98}, "W": {"count": 14, "shortest_Å": 3.24, "mean_Å": 3.74}}, "charge_e": 1.94, "volume_Å³": 17.9, "moment_μB": 0.0, "atoms_near": "N -1.77 0.40 -1.61; N 2.27 -0.38 0.96; N -0.60 2.51 -0.02; N -1.96 -0.14 1.74; N -0.57 -2.48 -0.88; N 0.19 -1.65 2.23; N 1.91 -1.18 -1.93; Si 2.55 1.31 0.84; N 2.16 2.00 -0.70; N 0.60 1.05 -2.88; W -0.07 -3.09 0.97; N 1.51 2.27 1.82; W -1.27 2.26 -2.18; W -2.24 -1.71 -1.90; W 2.96 -1.65 -0.42; W -3.24 -1.08 0.65; W -0.45 2.90 2.01"}, "host_atoms_displaced_over_1_Å_at_the_start": {}, "rise_in_the_cell's_pressure_on_insertion_GPa": 1.15, "estimated_change_at_a_relaxed_volume_eV": {"solution_energy": -0.03, "barrier": -0.51}, "at_the_top": {"neighbours": {"N": {"count": 5, "shortest_Å": 2.4, "mean_Å": 2.5}, "Si": {"count": 2, "shortest_Å": 2.77, "mean_Å": 3.1}, "W": {"count": 8, "shortest_Å": 3.06, "mean_Å": 3.27}}, "charge_e": 1.6, "volume_Å³": 18.8, "moment_μB": 0.0, "atoms_near": "N 1.47 1.88 -0.23; N -1.38 1.49 -1.45; N -2.44 -0.57 -0.25; N 1.16 -1.85 -1.27; N 2.21 -0.76 1.10; Si -0.54 -2.17 1.63; W 0.35 2.33 -1.96; W 1.67 -2.58 0.44; W 2.57 1.19 1.30; W -2.26 -0.38 -2.15; W -2.96 1.53 -0.09; N -1.08 -1.94 -2.59; Si 2.44 0.76 -2.30; W -2.94 -0.86 1.58; W -0.89 -0.29 3.32; W 1.09 -1.44 -2.99"}, "moving_most_across_the_top": "W, 3.1 Å from the guest", "at_the_end": {"neighbours": {"N": {"count": 6, "shortest_Å": 2.47, "mean_Å": 2.6}, "Si": {"count": 2, "shortest_Å": 2.79, "mean_Å": 3.06}, "W": {"count": 8, "shortest_Å": 3.04, "mean_Å": 3.32}}, "charge_e": 1.67, "volume_Å³": 18.5, "moment_μB": 0.0}, "jump_Å": 3.85, "neighbours_left_behind": 18, "other_atoms_that_moved_over_1_Å": ["W 2.6", "N 2.4", "W 1.3", "N 1.2", "N 1.0"], "band": [[0.0, 0.0], [0.1, 0.31], [0.1, 0.16], [0.0, 1.5], [0.2, 1.15], [0.1, 0.71], [0.4, 0.56], [1.1, 2.34], [2.9, 4.26], [3.6, 4.6], [3.9, 3.63]], "moved_with_spin": false, "rise_in_the_cell's_pressure_from_start_to_top_GPa": 3.92}}, {"cell": 3, "solution_energy_eV": {"r²SCAN": -2.6, "PBEsol": -2.78, "RPBE": -2.09}, "barrier_eV": {"r²SCAN": 2.8, "PBEsol": 2.5, "RPBE": 2.53}, "top_over_the_element_eV": {"r²SCAN": 0.2, "PBEsol": -0.28, "RPBE": 0.44}, "end_over_start_eV": {"r²SCAN": 2.74, "PBEsol": 2.43, "RPBE": 2.48}, "log10_of_the_hop's_rate_per_s": {"100 °C": {"r²SCAN": -24.9, "PBEsol": -20.8, "RPBE": -21.3, "spread": 4.1}, "400 °C": {"r²SCAN": -7.8, "PBEsol": -5.5, "RPBE": -5.8, "spread": 2.3}}, "in_r²SCAN": {"start's_distance_from_the_void_Å": 2.1, "at_the_start": {"neighbours": {"N": {"count": 8, "shortest_Å": 2.36, "mean_Å": 2.67}, "Si": {"count": 5, "shortest_Å": 2.87, "mean_Å": 3.23}, "W": {"count": 7, "shortest_Å": 3.25, "mean_Å": 3.55}}, "charge_e": 1.88, "volume_Å³": 18.0, "moment_μB": 0.0, "cell's_moment_μB": 0.5}, "host_atoms_displaced_over_1_Å_at_the_start": {}, "rise_in_the_cell's_pressure_on_insertion_GPa": 1.83, "estimated_change_at_a_relaxed_volume_eV": {"solution_energy": -0.06, "barrier": 0.03}, "at_the_top": {"neighbours": {"N": {"count": 9, "shortest_Å": 2.45, "mean_Å": 2.67}, "Si": {"count": 6, "shortest_Å": 2.86, "mean_Å": 3.24}, "W": {"count": 5, "shortest_Å": 2.95, "mean_Å": 3.48}}, "charge_e": 1.89, "volume_Å³": 17.3, "moment_μB": 0.0}, "moving_most_across_the_top": "W, 3.4 Å from the guest", "at_the_end": {"neighbours": {"N": {"count": 9, "shortest_Å": 2.46, "mean_Å": 2.66}, "Si": {"count": 6, "shortest_Å": 2.86, "mean_Å": 3.24}, "W": {"count": 5, "shortest_Å": 2.93, "mean_Å": 3.47}}, "charge_e": 1.88, "volume_Å³": 17.2, "moment_μB": 0.0}, "jump_Å": 2.03, "neighbours_left_behind": 10, "other_atoms_that_moved_over_1_Å": ["Si 1.2"], "band": [[0.0, 0.0], [0.4, 0.43], [1.2, 1.18], [1.5, 2.09], [1.7, 2.57], [1.8, 2.73], [1.8, 2.01], [1.9, 2.01], [1.9, 2.54], [2.0, 2.83], [2.0, 2.76]], "other_bands'_tops_eV": ["3.35 (unfinished)", "7.12 (unfinished)"], "proposed_paths_that_gave_no_band": 1, "moved_with_spin": false, "rise_in_the_cell's_pressure_from_start_to_top_GPa": -0.64}}], "run_times": ["a search for paths on the learned potential PET-MAD-S 1.6 (113 atoms): 2,598 s on 16 vCPUs (AMD EPYC).", "r²SCAN relaxations and elastic bands in our DFT code, for a guest in a void, 11 runs (113 atoms): 15 to 86 s each on one H100.", "searches for saddles and their ends with a learned potential, and not DFT, 6 runs (113 atoms): 24 to 154 s each on one shared H100.", "a search for paths on the learned potential PET-MAD-S 1.6, 3 runs (113 atoms): 1,130 to 2,379 s each on 4 vCPUs (AMD EPYC).", "searches for lower electronic states, and single points in r²SCAN, PBEsol and RPBE, in our DFT code, 10 runs (112 to 113 atoms): 28 to 127 s each on one H100.", "r²SCAN relaxation of an element's crystal in our DFT code (4 atoms): 338 s on 8 vCPUs (AMD EPYC).", "PBEsol relaxation of an element's crystal in our DFT code (4 atoms): 19 s on 8 vCPUs (AMD EPYC).", "RPBE relaxation of an element's crystal in our DFT code (4 atoms): 20 s on 8 vCPUs (AMD EPYC).", "searches for lower electronic states, and single points in r²SCAN, PBEsol and RPBE, in our DFT code, 2 runs (112 atoms): 36 to 47 s each on one H200."]}